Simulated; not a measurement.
{"formula": "Cd2Sn2AsP3", "space_group": "C2", "property": "Seebeck coefficient against doping and temperature", "of": {"carriers": "electrons"}, "method": {"name": "Boltzmann equation at a constant relaxation time, on HSE06's bands with spin–orbit coupling, as our own script fitted them to its levels and r²SCAN's", "program": "The DFT code and BoltzTraP2 26.3.1", "known_error": "In our tests on 16 doped crystals with gaps under 1 eV in r²SCAN, it missed 66 measured coefficients by 20 μV/K in the median, and nine in ten by under 70."}, "notes": ["BoltzTraP2 interpolated the bands from 378 k-points that symmetry leaves distinct, and misses further points near the edges by about 2 meV.", "Each mass is that of one parabolic band with as many electrons and the same conductivity or Seebeck coefficient.", "The values without an axis are for grains of all orientations side by side. In so low a symmetry the axes are the conductivity's principal ones, which are found anew at each doping and temperature.", "While one sign of carrier conducts, the coefficient depends on how the relaxation time changes with energy, and not on its length. The second set of values has scattering in proportion to the density of states, which in doped crystals missed measurements by more, nearly always falling short, and sometimes had the wrong sign.", "Doping only moves the Fermi level in the static crystal's bands, which is crude at 10²¹ per cm³. Phonon drag and polarons are left out, and whether the crystal can be so doped or so heated isn't calculated."], "caution": "Some of these results are doubtful; see the notes after them.", "structure": {"cell": {"a": 13.079, "b": 5.939, "c": 5.977, "beta": 116.97}, "sites": [["Cd", "4c", 0.1297, 0, 0.8697], ["Sn", "4c", 0.1256, 0.511, 0.3785], ["As", "2a", 0, 0.2561, 0], ["P", "2b", 0, 0.751, 0.5], ["P", "4c", 0.2505, 0.2596, 0.7409]], "relaxed_in": "r²SCAN+rVV10", "starting_structure": "a calculated one from the Open Quantum Materials Database"}, "values": {"net_doping_per_cm3": [1e+18, 1e+19, 1e+20, 1e+21], "seebeck_coefficient_microvolt_per_K": {"300 K": [-175, -55, null, null], "600 K": [-263, -106, null, null], "900 K": [-322, -151, null, null]}, "seebeck_coefficient_with_scattering_by_density_of_states_microvolt_per_K": {"300 K": [-126, -21, null, null], "600 K": [-202, -51, null, null], "900 K": [-252, -82, null, null]}, "seebeck_coefficient_by_axis_microvolt_per_K": {"best conducting": {"300 K": [-174, -54, null, null], "600 K": [-262, -105, null, null], "900 K": [-321, -150, null, null]}, "second": {"300 K": [-175, -55, null, null], "600 K": [-263, -106, null, null], "900 K": [-322, -151, null, null]}, "third": {"300 K": [-176, -55, null, null], "600 K": [-264, -106, null, null], "900 K": [-323, -151, null, null]}}, "conductivity_over_relaxation_time_1e18_per_ohm_m_s": {"300 K": [0.33, 2.6, null, null], "600 K": [0.29, 2.5, null, null], "900 K": [0.26, 2.3, null, null]}, "conductivity_over_relaxation_time_by_axis_1e18_per_ohm_m_s": {"best conducting": {"300 K": [0.35, 2.7, null, null], "600 K": [0.31, 2.6, null, null], "900 K": [0.27, 2.4, null, null]}, "second": {"300 K": [0.33, 2.6, null, null], "600 K": [0.29, 2.5, null, null], "900 K": [0.26, 2.3, null, null]}, "third": {"300 K": [0.32, 2.5, null, null], "600 K": [0.28, 2.4, null, null], "900 K": [0.25, 2.2, null, null]}}, "undoped_seebeck_coefficient_microvolt_per_K": {"600 K": -574, "900 K": -363}, "undoped_seebeck_coefficient_with_scattering_by_density_of_states_microvolt_per_K": {"600 K": -830, "900 K": -545}, "undoped_seebeck_coefficient_by_axis_microvolt_per_K": {"best conducting": {"600 K": -559, "900 K": -358}, "second": {"600 K": -576, "900 K": -364}, "third": {"600 K": -590, "900 K": -369}}, "undoped_conductivity_over_relaxation_time_1e18_per_ohm_m_s": {"600 K": 0.00018, "900 K": 0.0093}, "undoped_conductivity_over_relaxation_time_by_axis_1e18_per_ohm_m_s": {"best conducting": {"600 K": 0.0002, "900 K": 0.0097}, "second": {"600 K": 0.00018, "900 K": 0.0092}, "third": {"600 K": 0.00018, "900 K": 0.0089}}, "undoped_carriers_of_each_sign_per_cm3": {"600 K": 520000000000000.0, "900 K": 2.9e+16}, "fermi_level_above_the_conduction_band_bottom_eV": {"300 K": [0.03, 0.19, null, null], "600 K": [-0.02, 0.17, null, null], "900 K": [-0.09, 0.14, null, null]}, "conductivity_mass_in_electron_masses": {"300 K": [0.085, 0.11, null, null], "600 K": [0.096, 0.11, null, null], "900 K": [0.11, 0.12, null, null]}, "seebeck_mass_in_electron_masses": {"300 K": [0.077, 0.086, null, null], "600 K": [0.081, 0.089, null, null], "900 K": [0.087, 0.095, null, null]}, "highest_power_factor_over_relaxation_time_1e10_W_per_m_K2_s": {"300 K": 1.1, "600 K": 2.8, "900 K": 6.1}, "doping_at_that_power_factor_per_cm3": {"300 K": 2e+18, "600 K": 6e+18, "900 K": 8e+19}, "seebeck_coefficient_at_that_power_factor_microvolt_per_K": {"300 K": -138, "600 K": -135, "900 K": -75}, "with_a_coefficient_of_at_least_100_microvolt_per_K": {"highest_power_factor_over_relaxation_time_1e10_W_per_m_K2_s": {"900 K": 5.3}, "doping_at_that_power_factor_per_cm3": {"900 K": 2e+19}, "seebeck_coefficient_at_that_power_factor_microvolt_per_K": {"900 K": -125}}, "gap_of_these_bands_eV": 0.99}, "ground_state": {"method": "r²SCAN+rVV10", "program": "dft", "energy_above_hull_meV_per_atom": 2, "magnetic_order": "none"}, "notes_on_the_results": {"notes": ["The bands are r²SCAN's, corrected by a fit to HSE06's own levels at 52 k-points. Near the edges the fit misses a point that is left out of it by about 3 meV, on average.", "The bands have a gap of 0.99 eV, against a gap of 0.61 eV in r²SCAN with spin–orbit coupling. HSE06 was made self-consistent on a thin k-mesh, which can widen a narrow gap by about 0.05 eV.", "Within 0.3 eV of their bottom, the conduction bands have minima at Γ (one valley).", "The undoped values hang on the gap, and the coefficient above all on the assumption that electrons and holes have the same relaxation time. At 600 and 900 K they hold only for a perfect crystal, since a real one's defects can outnumber so few carriers. At 600 K the coefficient can be tens of μV/K off, since the sums count no state over 18 kT from the Fermi level. At 300 K the gap is too wide for the sums to give them.", "A null Seebeck coefficient at one doping is where the Fermi level would lie over 0.5 eV beyond the gap, which wasn't calculated.", "The highest power factor is sought among the dopings of 10¹⁷ to 10²¹ per cm³ that give the coefficient the carriers' own sign, and leave the Fermi level within 0.5 eV of the gap. At 900 K it is still rising at one of those limits. At 900 K its coefficient is under 100 μV/K in size, so the carriers' own conduction of heat would leave a poor thermoelectric.", "The remaining notes are on the crystal's structure and ground state.", "At its size, the gap in r²SCAN+rVV10 is typically 20 to 40% too narrow, by our tests, and can be under half the real one."]}, "run_times": {"this_property": ["r²SCAN single point, 2 runs (8 atoms): 12 s (48 k-points) and 27 s (200 k-points) on 4 vCPUs.", "r²SCAN single point with band energies, 2 runs (8 atoms, 128 k-points): 17 s (bands at 5 k-points) and 34 s (bands at 194 k-points) on 4 vCPUs (Intel Xeon 6975P-C).", "r²SCAN+SOC single point with band energies, 9 runs (8 atoms, 96 k-points): from 13 s (bands at 40 k-points) to 29 s (bands at 58 k-points) on 16 vCPUs, summing to 3.0 min.", "Gaussian-process model of a hybrid's correction to the bands, 3 runs: 2 s each on 4 vCPUs (Intel Xeon), summing to 6 s.", "HSE06+SOC single point with band energies, 2 runs (8 atoms, 16 k-points, light settings): 2.3 min (bands at 20 k-points) and 4.1 min (bands at 25 k-points) on 16 vCPUs (AMD EPYC).", "BoltzTraP2, band interpolation and Boltzmann transport (8 atoms, 10 bands, 378 irreducible k-points): 18 s on 4 vCPUs (Intel Xeon).", "BoltzTraP2, band interpolation and search for valleys (8 atoms, 10 bands, 378 irreducible k-points): 17 s on 4 vCPUs (Intel Xeon).", "Together these used 2.7 vCPU-hours."]}}